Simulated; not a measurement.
{"subject": "Diffusion of one Zr adatom at a close-packed step of Pd(100)", "series": ["Adatoms at a close-packed step of Pd(100), in which the adatom changes", "Zr adatoms at a close-packed step of metals' fcc (100) faces, in which the substrate's metal changes"], "substrate": "The cell has Pd₈₀ and one adatom, in 10.96 × 12.56 Å at 84°, and is 23.5 Å high. It was cut from the fcc crystal (a = 3.875 Å in PBEsol), with close-packed rows along x, and its lowest 40 atoms are held. The slab is the vicinal (9 1 1) face, whose straight steps have no kinks and lie only four or five rows apart. The clean slab was relaxed in each semilocal method, also from one random shake, which found nothing lower by over 0.02 eV. No other reconstruction was tried, whatever the real face does.", "method": {"PBEsol": "Plane-wave PAW in the DFT code, with a cutoff of 420 eV (the middle of a smooth one), 3 × 3 k-points centred on Γ, Gaussian smearing of 0.15 eV extrapolated to zero, and a dipole correction. Sites and saddles were run without spin, unless a test of each found a lower magnetic state. Each site and saddle is converged to 0.03 eV/Å on DFT's own forces, and each saddle's DFT curvature along its path is negative or nearly zero, unless a doubt says otherwise. Forces had an SCF tolerance of 1e-6 eV an atom, which is looser than the default. Each energy had the default, and the program's search for lower electronic states. In a magnetic slab that search keeps the order of the slab's moments.", "r²SCAN+rVV10": "Converged in the same way at its own lattice constant (+0.4%), with a cutoff of 450 eV. Its points began at PBEsol's, and it had no search of its own for other sites or paths.", "RPBE": "Converged in the same way at its own lattice constant (+2.7%), with a cutoff of 420 eV. Its points began at PBEsol's, and it had no search of its own for other sites or paths.", "search": "The learned potential PET-MAD-S v1.6.0 and then PET-OMAD-S v1.0.0, corrected to this case's 29 PBEsol points, proposed the structures. From 20 unlike places it found 4 sites and traced 6 paths between sites, and 1 exchange with one surface atom, of which DFT followed the lowest if it came within about 0.6 eV of the hops. Every energy here is DFT's, but which sites a saddle joins, and the stability of each point in other directions, rest on that corrected potential.", "left_out": "The energies have no zero-point or thermal part, and no spin–orbit coupling. The cell is neutral, and the surface has no defects but those named."}, "known_errors": ["Against 5 measured barriers along steps, r²SCAN+rVV10's median error is 35% (0.27 eV), and against 10 measured Ehrlich–Schwoebel barriers it is 0.15 eV (120% of their mean size), with 0.68 eV the worst. PBEsol's are 39% and 136%, and RPBE's 30% and 98%. Always guessing the median measured value would err by 18% and 0.05 eV (44%), so both miss our marks. It was noticed afterwards that one measured descent probably counts from a trap at the step's brink. Counted so, r²SCAN+rVV10's median error falls to 0.10 eV (85%), which still misses. Real steps have kinks, at which descent can be easier. On flat faces, mostly of metals, r²SCAN+rVV10's barriers have a median error of 26% against 87 measurements, which misses our mark of 20%.", "Against 26 measured adsorption energies of metal atoms, nearly all on metals, r²SCAN+rVV10's median error is 26% (0.53 eV; always guessing the measured median gives 15%), and it binds too strongly in 21. That misses our mark of 10%.", "A harder search from other starts, begun on another potential, was made for 7 random cases of this sort (1 slower one had not ended, and may do worse). It changed none of 27 barriers by over 0.03 eV, and 1 more had a value in only one of the searches. Rearranged structures are only met by chance, and it met one over 0.1 eV below the usual search's lowest in none of those cases.", "In 4 random cases at steps, one more layer with a finer k-mesh and more vacuum changed barriers by a mean of 0.02 eV (4% of their mean size) and at most 0.05 eV, and adsorption energies by a mean of 0.01 eV (1% or less of their mean size) and at most 0.01 eV. It changed one case's Ehrlich–Schwoebel barriers by more, from +0.09 to -0.06 eV by a hop, and from -0.07 to -0.16 by exchange. Wider terraces weren't tried. "], "meanings": "An adsorption energy is from the clean slab and the free atom, and is negative where the atom binds. The terrace's hop runs along the step, between the first and second rows behind the edge's own. A barrier for descending counts from the lowest site at the brink, or from the terrace's if the brink has none. An Ehrlich–Schwoebel barrier is the descent's saddle less that of the terrace's hop. In an exchange the adatom takes the place of an atom of the edge, and pushes it out to the step's foot. Exchange on the terrace and along the foot isn't covered, though on some (100) faces it is the terrace's easier move.", "doubts": ["Some of these results are doubtful; see the notes after them."], "energies_eV": {"barrier for hopping on the terrace": {"PBEsol": 1.206, "r²SCAN+rVV10": 1.228, "RPBE": 1.154}, "barrier for hopping along the step's foot": {"PBEsol": 0.709, "r²SCAN+rVV10": 0.7, "RPBE": 0.657}, "barrier for descending by a hop": {"PBEsol": 1.89, "r²SCAN+rVV10": 1.977, "RPBE": 1.838}, "Ehrlich–Schwoebel barrier, by a hop": {"PBEsol": 0.872, "r²SCAN+rVV10": 0.972, "RPBE": 0.835}, "barrier for descending by exchange": {"PBEsol": 0.168, "r²SCAN+rVV10": 0.135, "RPBE": 0.047}, "Ehrlich–Schwoebel barrier, by exchange": {"PBEsol": -0.851, "r²SCAN+rVV10": -0.87, "RPBE": -0.956}, "energy at the step's foot, from the terrace": {"PBEsol": -0.666, "r²SCAN+rVV10": -0.621, "RPBE": -0.558}, "adsorption energy at the step's foot": {"PBEsol": -9.412, "r²SCAN+rVV10": -8.557, "RPBE": -7.906}, "adsorption energy in the rearranged structure": {"PBEsol": -9.655}}, "agreement_between_methods": ["The barrier for hopping along the step's foot spans 0.052 eV among these 3 methods, or 8% of their mean size.", "The adsorption energy at the step's foot spans 1.506 eV among these 3 methods, or 17% of their mean size.", "Of descent by a hop and descent by exchange, descent by exchange is lower in PBEsol, r²SCAN+rVV10 and RPBE.", "They agree on the sign of each energy that more than one of them gives."], "rates_per_second": {"about": "At 25, 100, 250 and 400 °C, for crossing one copy of that saddle from the site that its barrier counts from, by transition-state theory with no tunnelling or recrossing. Every method takes PBEsol's prefactors, which treat the adatom alone, on a held slab, as a quantum harmonic oscillator. The prefactors haven't been checked against measurements, and an error of 0.1 eV in a barrier changes a rate 49-fold at 25 °C and 5.6-fold at 400 °C.", "hopping on the terrace": {"prefactor": "2.9e12, 2.9e12, 2.9e12, 2.9e12 (from vibrations of 4.2, 4.3 and 5.7 THz at the site, and 5.5 and 6.4 THz across the saddle)", "PBEsol": "1.2e-8, 1.5e-4, 7.0e0, 2.7e3", "r²SCAN+rVV10": "5.0e-9, 7.5e-5, 4.3e0, 1.8e3", "RPBE": "9.0e-8, 7.5e-4, 2.2e1, 6.6e3", "fastest_over_slowest": "18, 10, 5.2, 3.6"}, "hopping along the step's foot": {"prefactor": "3.7e12, 3.7e12, 3.7e12, 3.7e12 (from vibrations of 3.7, 3.9 and 5.7 THz at the site, and 3.5 and 6.3 THz across the saddle)", "PBEsol": "3.9e0, 9.9e2, 5.5e5, 1.8e7", "r²SCAN+rVV10": "5.5e0, 1.3e3, 6.7e5, 2.1e7", "RPBE": "2.9e1, 5.0e3, 1.7e6, 4.5e7", "fastest_over_slowest": "7.6, 5, 3.2, 2.5"}, "descending by a hop": {"prefactor": "2.7e12, 2.7e12, 2.7e12, 2.7e12 (from vibrations of 4.2, 4.3 and 5.6 THz at the site, and 5.8 and 6.5 THz across the saddle)", "PBEsol": "3.0e-20, 8.0e-14, 1.7e-6, 1.9e-2", "r²SCAN+rVV10": "1.0e-21, 5.3e-15, 2.4e-7, 4.3e-3", "RPBE": "2.3e-19, 4.0e-13, 5.3e-6, 4.7e-2", "fastest_over_slowest": "2.2e2, 75, 22, 11"}, "descending by exchange": {"prefactor": "2.9e12, 2.9e12, 2.9e12, 2.9e12 (assumed to be that for hopping on the terrace, so these rates may be tenfold off or more)", "note": "The barrier is under 3 kT from 25 °C in RPBE, and from 250 °C in r²SCAN+rVV10, and from 400 °C in PBEsol. The motion is then no longer by separate hops, and the rate is only a scale.", "PBEsol": "4.2e9, 1.6e10, 6.9e10, 1.6e11", "r²SCAN+rVV10": "1.5e10, 4.3e10, 1.4e11, 2.8e11", "RPBE": "4.6e11, 6.7e11, 1.0e12, 1.3e12", "fastest_over_slowest": "1.1e2, 43, 15, 8.1"}}, "sites_and_saddles_in_PBEsol": {"terrace site": {"nearest_neighbours_A": "4 Pd at 2.45", "distance_beyond_the_edge's_row_A": -4.03, "height_over_the_edge's_row_A": 1.56, "most_displaced_atom_of_the_slab": "Pd, by 0.15 Å", "adatom's_Bader_charge_e": 1.43, "adatom's_Hirshfeld_moment_muB": 0.0, "change_in_the_work_function_eV": -0.77, "atoms_around_the_adatom_A": "Zr 0.00 0.00 0.00; Pd -1.43 -1.21 -1.57; Pd 1.44 -1.21 -1.57; Pd -1.43 1.62 -1.16; Pd 1.44 1.61 -1.16; Pd 0.00 0.49 -3.28"}, "saddle on the terrace": {"energy_over_the_terrace_site_eV": 1.206, "nearest_neighbours_A": "2 Pd at 2.28", "distance_beyond_the_edge's_row_A": -4.01, "height_over_the_edge's_row_A": 1.6, "most_displaced_atom_of_the_slab": "Pd, by 0.31 Å", "adatom's_Bader_charge_e": 1.39, "adatom's_Hirshfeld_moment_muB": 0.0, "change_in_the_work_function_eV": -0.77, "adatom's_rough_share_of_the_motion_along_the_path": 0.92, "atoms_around_the_adatom_A": "Zr 0.00 0.00 0.00; Pd 0.00 1.86 -1.31; Pd 0.01 -1.38 -1.82; Pd 2.69 1.52 -1.21; Pd -2.69 -1.13 -1.60; Pd -2.70 1.54 -1.22; Pd 2.70 -1.15 -1.61; Pd -1.35 0.50 -3.34; Pd 1.36 0.49 -3.34"}, "site at the brink": {"energy_over_the_terrace_site_eV": 0.188, "nearest_neighbours_A": "2 Pd at 2.44, 2 Pd at 2.45", "distance_beyond_the_edge's_row_A": -1.33, "height_over_the_edge's_row_A": 1.53, "most_displaced_atom_of_the_slab": "Pd, by 0.16 Å", "adatom's_Bader_charge_e": 1.41, "adatom's_Hirshfeld_moment_muB": 0.0, "change_in_the_work_function_eV": -0.82, "atoms_around_the_adatom_A": "Zr 0.00 0.00 0.00; Pd -1.44 -1.20 -1.56; Pd 1.44 -1.20 -1.56; Pd 1.42 1.61 -1.18; Pd -1.42 1.61 -1.18; Pd 0.00 0.54 -3.27"}, "saddle of the descent by a hop": {"energy_over_the_terrace_site_eV": 2.078, "nearest_neighbours_A": "2 Pd at 2.26", "distance_beyond_the_edge's_row_A": 0.49, "height_over_the_edge's_row_A": 1.5, "most_displaced_atom_of_the_slab": "Pd, by 0.25 Å", "adatom's_Bader_charge_e": 1.28, "adatom's_Hirshfeld_moment_muB": 0.0, "change_in_the_work_function_eV": -1.0, "adatom's_rough_share_of_the_motion_along_the_path": 0.87, "atoms_around_the_adatom_A": "Zr 0.00 0.00 0.00; Pd -1.62 -0.27 -1.54; Pd 1.62 -0.27 -1.54; Pd 0.00 1.52 -2.86; Pd 0.00 -1.22 -3.52; Pd 1.37 -2.92 -1.86; Pd -1.37 -2.92 -1.87"}, "saddle of the descent by exchange": {"energy_over_the_terrace_site_eV": 0.356, "nearest_neighbours_A": "2 Pd at 2.38, 1 Pd at 2.45, 1 Pd at 2.56, 1 Pd at 2.72", "distance_beyond_the_edge's_row_A": -1.09, "height_over_the_edge's_row_A": 0.99, "most_displaced_atom_of_the_slab": "Pd, by 0.93 Å, with its neighbours 1 Zr at 2.38 Å", "adatom's_Bader_charge_e": 1.47, "adatom's_Hirshfeld_moment_muB": 0.0, "change_in_the_work_function_eV": -0.5, "adatom's_rough_share_of_the_motion_along_the_path": 0.38, "atoms_around_the_adatom_A": "Zr 0.00 0.00 0.00; Pd -1.17 -1.76 -1.09; Pd -1.14 2.05 -0.38; Pd 1.91 1.39 -0.67; Pd 1.80 -1.48 -1.05; Pd 0.37 0.23 -2.68; Pd -2.27 0.24 -2.71; Pd 0.42 2.96 -2.34; Pd -3.70 1.29 -0.77; Pd 0.38 -2.49 -3.22"}, "site at the step's foot": {"energy_over_the_terrace_site_eV": -0.666, "nearest_neighbours_A": "1 Pd at 2.48, 1 Pd at 2.49, 2 Pd at 2.54, 1 Pd at 2.67", "distance_beyond_the_edge's_row_A": 2.76, "height_over_the_edge's_row_A": -0.18, "most_displaced_atom_of_the_slab": "Pd, by 0.13 Å", "adatom's_Bader_charge_e": 1.51, "adatom's_Hirshfeld_moment_muB": 0.0, "change_in_the_work_function_eV": -0.47, "atoms_around_the_adatom_A": "Zr 0.00 0.00 0.00; Pd 1.43 -1.01 -1.76; Pd -1.44 -1.01 -1.76; Pd 1.39 1.70 -1.28; Pd -1.41 1.69 -1.28; Pd -0.01 -2.67 -0.15; Pd -0.01 0.61 -3.47; Pd 2.75 -2.78 -0.20; Pd -2.77 -2.77 -0.20"}, "saddle along the step's foot": {"energy_over_the_terrace_site_eV": 0.042, "nearest_neighbours_A": "1 Pd at 2.34, 1 Pd at 2.56, 2 Pd at 2.59", "distance_beyond_the_edge's_row_A": 2.32, "height_over_the_edge's_row_A": 0.11, "most_displaced_atom_of_the_slab": "Pd, by 0.32 Å", "adatom's_Bader_charge_e": 1.5, "adatom's_Hirshfeld_moment_muB": 0.0, "change_in_the_work_function_eV": -0.47, "adatom's_rough_share_of_the_motion_along_the_path": 0.86, "atoms_around_the_adatom_A": "Zr 0.00 0.00 0.00; Pd -0.01 -0.59 -2.27; Pd -0.01 2.09 -1.47; Pd 1.37 -2.16 -0.35; Pd -1.38 -2.17 -0.35; Pd 2.72 -0.46 -1.91; Pd -2.73 -0.46 -1.91; Pd 2.72 2.19 -1.57; Pd -2.74 2.19 -1.57; Pd -0.01 -3.29 -2.48; Pd 1.39 1.11 -3.73; Pd -1.40 1.11 -3.73"}, "rearranged structure": {"energy_over_the_terrace_site_eV": -0.909, "nearest_neighbours_A": "3 Pd at 2.65, 3 Pd at 2.71, 2 Pd at 2.72", "distance_beyond_the_edge's_row_A": 0.04, "height_over_the_edge's_row_A": 0.02, "most_displaced_atom_of_the_slab": "Pd, by 2.70 Å, with its neighbours 2 Pd at 2.62, 1 Zr at 2.65, 1 Pd at 2.75, 1 Pd at 2.76 Å", "adatom's_Bader_charge_e": 1.59, "adatom's_Hirshfeld_moment_muB": 0.0, "change_in_the_work_function_eV": -0.28, "atoms_around_the_adatom_A": "Zr 0.00 0.00 0.00; Pd -1.36 -1.04 -2.02; Pd 1.36 -1.04 -2.02; Pd 0.00 2.62 0.44; Pd -1.42 1.69 -1.57; Pd 1.42 1.69 -1.57; Pd 0.00 -2.69 -0.33; Pd 2.72 -0.04 0.05; Pd -2.72 -0.03 0.05; Pd 0.00 0.62 -3.72; Pd -2.75 -2.71 -0.36; Pd 2.75 -2.72 -0.36"}}, "clean_surface": {"work_function_eV": {"PBEsol": 5.15, "r²SCAN+rVV10": 5.07, "RPBE": 4.82}, "largest_Hirshfeld_moment_of_an_atom_muB": {"PBEsol": 0.0, "r²SCAN+rVV10": 0.48, "RPBE": 0.33}}, "free_atom": {"moment_muB": {"PBEsol": 4.0, "r²SCAN+rVV10": 4.0, "RPBE": 2.0}, "note": "Each is that method's lowest state, while the real atom has 2 unpaired electrons (by ASE's table)."}, "notes_on_the_results": {"doubts": ["The search met a structure in which the atom has gone beneath the surface, or displaced or reacted with its atoms, and which is 0.24 eV lower in PBEsol. So any barriers are those of a metastable adatom. In PBEsol that structure is the exchange's end.", "For the site at the step's foot and saddle along the step's foot, the program warned in r²SCAN+rVV10 that it couldn't confirm the electronic state as the lowest.", "The clean slab is magnetic in r²SCAN+rVV10 (up to 0.48 μB on an atom) and RPBE (up to 0.33 μB on an atom), but not in PBEsol. That magnetism may be an error of the functional, which its values then carry."]}, "run_times": ["r²SCAN+rVV10 relaxation of a bulk metal in the DFT code (1 atoms): 9 s on 8 vCPUs (AMD EPYC).", "r²SCAN+rVV10 relaxation of a clean slab (80 atoms): 90 s on one H100.", "PBEsol relaxation of a bulk metal in the DFT code (1 atoms): 7 s on 8 vCPUs (AMD EPYC).", "PBEsol relaxation of a clean slab, 2 runs (80 atoms): 15 to 28 s each on one H100.", "search for sites and paths on the learned potential PET-MAD-S v1.6.0 (81 atoms): 522 s on 8 vCPUs (AMD EPYC).", "PBEsol single points that steer the search in the DFT code, 6 runs (81 atoms): 15 to 30 s each on one H100.", "search for sites and paths on the learned potential PET-OMAD-S v1.0.0, corrected to the DFT points so far, 3 runs (81 atoms): 81 to 404 s each on 8 vCPUs (AMD EPYC, Intel Xeon).", "PBEsol points that settle a minimum, and its search for lower states, in the DFT code, 4 runs (81 atoms): 33 to 51 s each on one H100.", "PBEsol points that settle a saddle, and its search for lower states, in the DFT code, 4 runs (81 atoms): 36 to 47 s each on one H100.", "PBEsol single point of a clean slab, with the search for lower states, in the DFT code (80 atoms): 31 s on one H100.", "PBEsol states of a free atom in the DFT code (1 atoms): 100 s on 8 vCPUs (AMD EPYC).", "PBEsol single points for the adatom's vibrations in the DFT code, 6 runs (81 atoms): 22 to 35 s each on one H100.", "r²SCAN+rVV10 single point of a clean slab, with the search for lower states, in the DFT code (80 atoms): 29 s on one H100.", "r²SCAN+rVV10 states of a free atom in the DFT code (1 atoms): 291 s on 8 vCPUs (AMD EPYC).", "r²SCAN+rVV10 points that settle a minimum, and its search for lower states, in the DFT code, 3 runs (81 atoms): 48 to 59 s each on one H100.", "r²SCAN+rVV10 points that settle a saddle, and its search for lower states, in the DFT code, 4 runs (81 atoms): 58 to 76 s each on one H100.", "RPBE relaxation of a bulk metal in the DFT code (1 atoms): 12 s on 8 vCPUs (AMD EPYC).", "RPBE relaxation of a clean slab, 2 runs (80 atoms): 16 to 27 s each on one H100.", "RPBE single point of a clean slab, with the search for lower states, in the DFT code (80 atoms): 23 s on one H100.", "RPBE states of a free atom in the DFT code (1 atoms): 22 s on 8 vCPUs (AMD EPYC).", "RPBE points that settle a minimum, and its search for lower states, in the DFT code, 3 runs (81 atoms): 40 to 59 s each on one H100.", "RPBE points that settle a saddle, and its search for lower states, in the DFT code, 4 runs (81 atoms): 50 to 62 s each on one H100."]}